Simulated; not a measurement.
{"formula": "Nb5Rh6Pd", "space_group": "Immm", "property": "plasma frequency and Fermi velocity", "method": {"name": "r²SCAN", "program": "The DFT code and BoltzTraP2 26.3.1", "known_error": "In our tests on 28 metals, its plasma frequencies missed the measured ones by 13% in the median and were mostly too high, most of all in the magnets Fe and FeSn, at 1.7 and 2.6 times the measured."}, "notes": ["BoltzTraP2 interpolated the bands from 9837 irreducible k-points. The sums over the Fermi surface are at 300 K, without spin–orbit coupling. The plasma frequency is Drude's, unscreened. All electrons are taken to have one mean free path λ, which isn't calculated. Correlations that make electrons heavier are left out."], "structure": {"cell": {"a": 4.014, "b": 7.64, "c": 12.022}, "sites": [["Nb", "2a", 0, 0, 0], ["Nb", "4i", 0, 0, 0.3353], ["Nb", "4j", 0.5, 0, 0.1578], ["Rh", "4h", 0, 0.2463, 0.5], ["Rh", "8l", 0, 0.2535, 0.1674], ["Pd", "2d", 0.5, 0, 0.5]], "relaxed_in": "r²SCAN", "starting_structure": "a calculated one from the Alexandria database"}, "values": {"plasma_frequency_eV": 3.46, "rms_fermi_velocity_1e5_m_per_s": 2.74, "resistivity_times_mean_free_path_1e-16_ohm_m2": 13.4, "lowest_plasma_frequency_eV": 2.95, "highest_plasma_frequency_eV": 3.98, "resistivity_times_mean_free_path_along_best_axis_1e-16_ohm_m2": 10.4, "resistivity_times_mean_free_path_along_worst_axis_1e-16_ohm_m2": 17.7}, "ground_state": {"method": "r²SCAN", "program": "dft", "energy_above_hull_meV_per_atom": 39, "magnetic_order": "none"}, "notes_on_the_results": {"notes": ["The plasma frequency is 3.98 eV along a, 3.36 along b and 2.95 along c, with a root mean square of 3.46. On their own k-mesh, these sums have 0.93 states per eV and atom at the Fermi level.", "The resistivity times λ is 10.4 × 10⁻¹⁶ Ω m² along a, 13.9 along b and 17.7 along c, with a harmonic mean of 13.4."]}, "run_times": {"this_property": ["r²SCAN single point with band energies, 25 runs (12 atoms, 288 k-points): from 8 s (bands at 76 k-points) to 81 s (bands at 894 k-points) on 16 vCPUs, summing to 19 min.", "BoltzTraP2, band interpolation and Boltzmann transport, 4 runs (12 atoms, 9 bands): from 5 s (76 irreducible k-points) to 13 s (1,258 irreducible k-points) on 4 vCPUs (AMD EPYC), summing to 30 s.", "BoltzTraP2, band interpolation and Boltzmann transport, 2 runs (12 atoms, 9 bands): 38 s (3,449 irreducible k-points) and 5.3 min (9,837 irreducible k-points) on 32 vCPUs (Intel Xeon).", "Together these used 8.1 vCPU-hours."]}}